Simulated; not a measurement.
{"formula": "CdSn2O2Br2", "space_group": "C2/m", "property": "spin–orbit splittings at the band edges", "method": {"name": "r²SCAN with spin–orbit coupling", "program": "dft", "known_error": "In our tests on 11 semiconductors with no atom heavier than tellurium, r²SCAN's split-off energies were typically 5% under the measured ones (in Carrier and Wei, arXiv:cond-mat/0403409), while its gaps are usually too narrow, and its spin splittings have had only one test against measurement (Sakano et al., arXiv:1205.3005)."}, "notes": ["The bands, and so the gap, were made self-consistent with spin–orbit coupling, with no atom moved.", "The crystal has an inversion, which with time reversal keeps every level twofold, so no band's spins are split.", "Coordinates of k are in the reciprocal axes of the conventional cell.", "The remaining notes are on the crystal's structure and ground state.", "The gap of an oxide of Zn, Cd, In or tetravalent Sn in r²SCAN+rVV10 is often half the real one."], "values": {"r²SCAN_gap_without_the_coupling_eV": 2.33, "r²SCAN_gap_with_the_coupling_eV": 2.32, "valence_top_at": "near k = (0.9, 0.18, −0.31)", "conduction_bottom_at": "near k = (0.92, 0, −0.56)", "valence_spin_splitting_meV": 0, "valence_spin_splitting_coefficient_α_eV_Å": 0, "conduction_spin_splitting_meV": 0, "conduction_spin_splitting_coefficient_α_eV_Å": 0}, "structure": {"cell": {"a": 12.568, "b": 3.725, "c": 8.279, "beta": 125.89}, "sites": [["Cd", "2a", 0, 0, 0], ["Sn", "4i", 0.1822, 0, 0.784], ["O", "4i", 0.2011, 0, 0.0604], ["Br", "4i", 0.4179, 0, 0.7029]], "relaxed_in": "r²SCAN+rVV10", "starting_structure": "a calculated one, made by putting other elements into a structure from the Materials Project or the Crystallography Open Database and relaxing it with the learned potential PET-OMat"}, "ground_state": {"method": "r²SCAN+rVV10", "program": "dft", "energy_above_hull_meV_per_atom": 62, "magnetic_order": "none"}, "notes_on_the_results": {"notes": ["Without the coupling, neither edge is a threefold level that lies clear of the other bands, so no split-off energy is given."]}, "run_times": {"this_property": ["r²SCAN single point, 2 runs (7 atoms): 8 s (60 k-points) and 16 s (240 k-points) on 4 vCPUs (Intel Xeon).", "r²SCAN single point with band energies, 3 runs (7 atoms, 60 k-points): from 7 s (bands at 45 k-points) to 21 s (bands at 139 k-points) on 4 vCPUs, summing to 36 s.", "r²SCAN+SOC single point with band energies (7 atoms, 60 k-points, with a search for the band edges over many further k-points): 7 s on 16 vCPUs (Intel Xeon).", "Together these used 5.9 vCPU-minutes."]}}